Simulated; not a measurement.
{"guest": "Mo", "face": "Ru(10-11)", "about": "Mo in place of Ru, from the face inwards. That bears on whether it gathers at the face of a growing film of Ru, or is buried in it. The face was cut from the crystal with a = 2.71, c = 4.28 Å.", "method": "Plane-wave PAW DFT in VASP 6.6.1, with its usual datasets at 450 eV. rev-vdW-DF2 made the structures, from the proposals of the learned potential PET-MAD. RPBE, BEEF-vdW and r²SCAN+rVV10 are single points on those, with all lengths scaled to each one's own lattice. The face is an ideal one, in a small cell with no other defect, and energies are electronic unless they say otherwise. The slab is Ru60, 10.5 Å thick with its lowest 20 atoms held, in a cell of 0.66 nm² by 24.1 Å. Its k-mesh is 3×3 for structures and 4×4 shifted for energies, which are extrapolated from a Gaussian smearing of 0.2 eV, and have a dipole correction. The slab's runs have no spin, and each state was tested for a magnet from one start in rev-vdW-DF2. Against rev-vdW-DF2's, lengths are +0.9% in RPBE, +0.8% in BEEF-vdW, -0.3% in r²SCAN+rVV10. The guest is counted from solid Mo, and the atom that it replaces from solid Ru.", "search": "One Ru atom was replaced in each of 4 of its planes. At each site, PET-MAD relaxed 32 starts up to 1.5 Å off the site, and DFT the lowest one or two that stayed within 2.4 Å of it and left the other atoms on theirs. Any structure in which whole planes of the film had slid was set aside, even if lower, since these values are for the unfaulted film. The guest may be lower between the atoms, on top of the face, or where a neighbour has filled the site, none of which is sought here, and nor is any barrier.", "known_errors": ["Our check against measurements, mostly quoted ones, had only lone atoms in pure metals, with no halogen and only two on a lattice site. It added the interstitials' zero-point energies. For the deepest H's energy against the enthalpy of solution in the bulk, in 14 cases (H), rev-vdW-DF2 was off by a mean 0.11 eV (24% of their mean size), and by 21% in the changes between them, which met our mark. The first figure is 42% in RPBE, 52% in BEEF-vdW and 23% in r²SCAN+rVV10. For the face's state against the deepest, beside the enthalpy of segregation, in 15 cases (C, S, Si and H), rev-vdW-DF2 was off by a mean 0.29 eV (23% of their mean size), and by 56% in the changes between them, which missed our mark. The first figure is 25% in RPBE, 25% in BEEF-vdW and 30% in r²SCAN+rVV10. Those on a lattice site were off by 0.70 eV (50%) and 0.75 eV (79%), against measurements that we had marked beforehand as weak.", "In random samples, the differences between a case's states and tops moved by a mean 0.01 eV (1% of their mean size) and at most 0.10 eV, in 174 cases, with two more k-points each way in rev-vdW-DF2. Lone atoms' formation energies then moved by a mean 0.01 eV (1% of their mean size) and at most 0.14 eV, in 171 cases. The Bader charges' grid wasn't tested.", "Our DFT code, a second code with its own datasets, differed on the energies between states and tops by a mean 0.02 eV (1% of their mean size) and at most 0.14 eV, in 122 cases, and in r²SCAN+rVV10 by a mean 0.02 eV (1% of their mean size) and at most 0.15 eV, in 122 cases. It didn't repeat the formation energies.", "On lattice sites, a larger slab moved those differences in rev-vdW-DF2 by a mean 0.11 eV (13% of their mean size) and at most 0.53 eV, in 18 cases, and the formation energies by a mean 0.09 eV (5% of their mean size) and at most 0.59 eV, in 20 cases.", "Between the atoms, a larger slab moved those differences in rev-vdW-DF2 by a mean 0.08 eV (4% of their mean size) and at most 0.37 eV, in 9 cases, and the formation energies by a mean 0.05 eV (4% of their mean size) and at most 0.20 eV, in 9 cases.", "With three times the starts, on the same potential, 1 of 119 states and 1 of 15 tops were new or over 0.05 eV lower."], "sites": [{"site_under_the_outermost_atoms_Å": 0.0, "the_guest_lies": "in the site", "formation_energy_eV": {"rev-vdW-DF2": -0.18, "RPBE": -0.1, "BEEF-vdW": -0.09, "r²SCAN+rVV10": -0.17, "range": "0.09 eV, 67% of their mean size", "signs": "agree"}, "energy_over_that_at_4.4_Å_eV": {"rev-vdW-DF2": 0.1, "RPBE": 0.16, "BEEF-vdW": 0.19, "r²SCAN+rVV10": 0.09, "range": "0.10 eV, 74% of their mean size", "signs": "agree"}, "in_rev-vdW-DF2": {"move_off_the_site_Å": 0.05, "height_over_the_clean_face's_outermost_atoms_Å": 0.04, "nearest_neighbours_Å": {"Ru": [2.56, 2.64, 2.66, 2.66, 2.66, 2.66, 2.71, 2.71]}, "bader_charge_e": 0.61, "largest_move_of_a_film_atom_Å": 0.03, "it_and_its_neighbours_Å": "Mo 0.00 0.00 0.04; Ru -0.66 -0.91 -2.26; Ru 1.53 2.13 -0.30; Ru -0.21 -2.63 -0.29; Ru -2.43 -1.03 -0.29; Ru 1.75 0.09 -1.96; Ru -0.47 1.69 -1.96; Ru 2.19 -1.61 0.01; Ru -2.22 1.56 0.01"}}, {"site_under_the_outermost_atoms_Å": 0.3, "the_guest_lies": "in the site", "formation_energy_eV": {"rev-vdW-DF2": -0.13, "RPBE": -0.06, "BEEF-vdW": -0.06, "r²SCAN+rVV10": -0.1, "range": "0.07 eV, of values near zero", "signs": "agree"}, "energy_over_that_at_4.4_Å_eV": {"rev-vdW-DF2": 0.16, "RPBE": 0.2, "BEEF-vdW": 0.22, "r²SCAN+rVV10": 0.15, "range": "0.07 eV, 38% of their mean size", "signs": "agree"}, "in_rev-vdW-DF2": {"move_off_the_site_Å": 0.05, "height_over_the_clean_face's_outermost_atoms_Å": -0.25, "nearest_neighbours_Å": {"Ru": [2.63, 2.63, 2.64, 2.64, 2.64, 2.69, 2.69, 2.73, 2.73]}, "bader_charge_e": 0.64, "largest_move_of_a_film_atom_Å": 0.02, "it_and_its_neighbours_Å": "Mo 0.00 0.00 -0.25; Ru -1.97 -0.41 -1.95; Ru 0.23 -1.99 -1.95; Ru 2.41 1.04 0.01; Ru 0.22 2.62 0.01; Ru -1.54 -2.14 0.01; Ru -0.42 1.72 -2.28; Ru 1.76 0.14 -2.28; Ru 2.24 -1.56 -0.29; Ru -2.19 1.63 -0.29"}}, {"site_under_the_outermost_atoms_Å": 2.3, "the_guest_lies": "in the site", "formation_energy_eV": {"rev-vdW-DF2": -0.53, "RPBE": -0.51, "BEEF-vdW": -0.52, "r²SCAN+rVV10": -0.52, "range": "0.02 eV, 4% of their mean size", "signs": "agree"}, "energy_over_that_at_4.4_Å_eV": {"rev-vdW-DF2": -0.24, "RPBE": -0.25, "BEEF-vdW": -0.24, "r²SCAN+rVV10": -0.26, "range": "0.02 eV, 8% of their mean size", "signs": "agree"}, "in_rev-vdW-DF2": {"move_off_the_site_Å": 0.04, "height_over_the_clean_face's_outermost_atoms_Å": -2.24, "nearest_neighbours_Å": {"Ru": [2.53, 2.64, 2.64, 2.65, 2.65, 2.66, 2.7, 2.7, 2.72, 2.72, 2.77, 2.77]}, "bader_charge_e": 0.81, "largest_move_of_a_film_atom_Å": 0.04, "it_and_its_neighbours_Å": "Mo 0.00 0.00 -2.24; Ru 0.65 0.91 0.03; Ru 0.20 2.61 -1.96; Ru 2.41 1.02 -1.96; Ru 0.47 -1.70 -0.26; Ru -1.76 -0.10 -0.26; Ru -1.55 -2.15 -1.95; Ru -1.98 -0.42 -4.02; Ru 0.23 -2.01 -4.02; Ru 2.20 -1.59 -2.26; Ru -2.21 1.59 -2.26; Ru 1.76 0.13 -4.38; Ru -0.44 1.71 -4.38"}}, {"site_under_the_outermost_atoms_Å": 4.4, "the_guest_lies": "in the site", "formation_energy_eV": {"rev-vdW-DF2": -0.28, "RPBE": -0.26, "BEEF-vdW": -0.28, "r²SCAN+rVV10": -0.25, "range": "0.03 eV, 11% of their mean size", "signs": "agree"}, "in_rev-vdW-DF2": {"move_off_the_site_Å": 0.01, "height_over_the_clean_face's_outermost_atoms_Å": -4.36, "nearest_neighbours_Å": {"Ru": [2.65, 2.65, 2.65, 2.66, 2.66, 2.66, 2.71, 2.71, 2.72, 2.72, 2.76, 2.76]}, "bader_charge_e": 0.75, "largest_move_of_a_film_atom_Å": 0.02, "it_and_its_neighbours_Å": "Mo 0.00 0.00 -4.36; Ru 2.42 1.03 -4.01; Ru 0.21 2.62 -4.02; Ru -1.54 -2.13 -4.01; Ru -1.98 -0.43 -6.08; Ru 0.23 -2.02 -6.08; Ru 0.64 0.89 -1.94; Ru 1.76 0.12 -6.43; Ru -0.44 1.71 -6.43; Ru -2.21 1.58 -4.36; Ru 2.20 -1.60 -4.36; Ru 0.43 -1.73 -2.26; Ru -1.77 -0.14 -2.26"}}], "run_times": ["rev-vdW-DF2 single points on a crystal at several volumes in VASP, 2 runs (1 to 2 atoms): 353 to 370 s each on 16 vCPUs (AMD EPYC).", "RPBE single points on a crystal at several volumes in VASP, 2 runs (1 to 2 atoms): 25 to 45 s each on 16 vCPUs (AMD EPYC).", "BEEF-vdW single points on a crystal at several volumes in VASP, 2 runs (1 to 2 atoms): 384 to 420 s each on 16 vCPUs (AMD EPYC).", "r²SCAN+rVV10 single points on a crystal at several volumes in VASP, 2 runs (1 to 2 atoms): 94 to 132 s each on 16 vCPUs (AMD EPYC).", "a search with the learned potential PET-MAD, 5 runs (60 atoms): 32 to 68 s each on 16 vCPUs (AMD EPYC, Intel Xeon).", "rev-vdW-DF2 relaxation of a slab in VASP, with the learned potential PET-MAD choosing the steps, 6 runs (60 atoms): 1,278 to 1,758 s each on 16 vCPUs (AMD EPYC, Intel Xeon).", "rev-vdW-DF2 single point on a slab in VASP, with Bader's charges by critic2, 5 runs (60 atoms): 944 to 1,495 s each on 16 vCPUs (AMD EPYC, Intel Xeon).", "RPBE, BEEF-vdW and r²SCAN+rVV10 single points on a slab in VASP, 5 runs (60 atoms): 4,288 to 5,678 s each on 16 vCPUs (AMD EPYC, Intel Xeon).", "rev-vdW-DF2 test for spin in VASP, 5 runs (60 atoms): 1,685 to 3,592 s each on 16 vCPUs (AMD EPYC, Intel Xeon)."]}